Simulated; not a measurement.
{"formula": "Ga3AlAs4", "space_group": "P-43m", "property": "a dopant's or impurity's charge states, levels and formation energy", "of": {"defect": "Au on Al's site"}, "series": ["Guests on Al's site in Ga3AlAs4 (P-43m)", "Au on Al's site in different crystals"], "results": {"r²SCAN": {"method": {"name": "r²SCAN supercell at one k-point, searched from several starting structures in PBEsol, corrected for its size, and set against HSE06's band edges", "program": "VASP 6.6.1 for the supercells and the alignment of the band edges, and our DFT code for the host's permittivities, gap in HSE06 and competing phases, with our own scripts for the search, the relaxations and the size correction", "known_error": "As it's run here, against 33 measured levels of 4d and 5d metals on a site (21 in Si or Ge), this method was 0.18 eV off on average, or 14% of the gap (35% at worst), and mostly too high, where guessing mid-gap is 26% off. Any that it didn't find in the gap (5) count as at its edge. That passed our mark. The tests of the method as it's run here weren't blind: the calculation, and our rules for which values count, were refined after results on those cases had been seen, though nothing was fitted to them. Formation energies were checked only for 8 interstitial 3d metals in Si, and were 0.43 eV (16%) from measured ones on average, and mostly too low.", "formation_energies": "They are VASP's, all raised by 0.04 eV, which is our DFT code's difference from it on single points at a charge of −1, each with its own elements. That is because VASP's PAW files here are lighter."}, "values": {"host_band_gap_in_HSE06_eV": 1.67, "stable_charges": [0, -1, -2], "transition_levels": [{"charges": "0/-1", "above_valence_band_eV": 0.48, "below_conduction_band_eV": 1.19}, {"charges": "-1/-2", "above_valence_band_eV": 0.87, "below_conduction_band_eV": 0.81}], "formation_energy_with_fermi_level_at_valence_band_top_eV": {"+2": 2.39, "+1": 1.77, "0": 1.74, "-1": 2.21, "-2": 3.08}, "formation_energy_with_fermi_level_in_mid_gap_eV": 1.38, "growth_for_these_energies": {"favours_the_defect": "most", "chemical_potentials_from_elements_at_0_K_eV": {"Au": 0.0, "Al": -1.17}, "in_equilibrium_with": ["elemental Au", "solid Au₂As₃ (structure by analogy)", "solid AlAs from the Materials Project"]}, "unpaired_electrons": {"0": null, "-1": 1, "-2": 0}, "capture_of_a_carrier": {"charge_before": -2, "captures": "hole", "zero_phonon_line_eV": 0.87, "relaxation_energy_eV": 0.14, "mean_phonon_energy_meV": 19, "huang_rhys_factor": 7.2, "classical_barrier_to_nonradiative_capture_eV": 0.95, "emission_peak_if_radiative_eV": 0.73, "emission_width_at_300_K_eV": 0.2}}, "bader_charges": {"method": "Bader's partition of r²SCAN's density in our DFT code, on VASP's structures and spins, in units of e. They are usually much smaller than formal charges.", "by_the_cell's_charge": {"0": {"guest": -0.24, "atom_that_it_replaces": 2.1, "nearest_neighbours": [{"element": "As", "count": 4, "mean_charge": -0.52, "in_the_perfect_crystal": -1.1}]}, "−1": {"guest": -0.27, "atom_that_it_replaces": 2.1, "nearest_neighbours": [{"element": "As", "count": 4, "mean_charge": -0.57, "in_the_perfect_crystal": -1.1}]}, "−2": {"guest": -0.33, "atom_that_it_replaces": 2.1, "nearest_neighbours": [{"element": "As", "count": 4, "mean_charge": -0.61, "in_the_perfect_crystal": -1.1}]}}}, "second_code": {"method": "Our DFT code repeated the stable states in r²SCAN as single points on VASP's structures and spins, with its own PAW files and its own energies of the elements. It then searched each for a lower electronic state, with the spin free and the atoms held. The structures, the band edges, any change in a larger supercell and any hydrogen-like estimate are taken from the first calculation, so those aren't checked.", "levels_above_valence_band": {"(0/−1)": {"VASP_eV": 0.48, "dft_eV": 0.48, "difference_as_percent_of_the_gap": 0.2}, "(−1/−2)": {"VASP_eV": 0.87, "dft_eV": 0.86, "difference_as_percent_of_the_gap": -0.1}}, "formation_energy_from_the_elements_in_mid_gap": {"VASP_eV": 2.51, "dft_eV": 2.55, "difference_as_percent": 1.5}, "search_by_charge": {"0": "It found no state more than 0.05 eV lower.", "−1": "It found no state more than 0.05 eV lower.", "−2": "It found no state more than 0.05 eV lower."}}, "g0w0": {"method": "Our DFT code ran G₀W₀ from r²SCAN, without spin–orbit coupling, on the host's own cell, with a k-mesh of 3×3×3, and on the defect's closed shells, with the supercell's 48 sites and one k-point. A closed shell's quasiparticle gives the level with the atoms held, and our own code corrects that for the cell's size, taking its charge as a point. VASP's energy of the relaxation that follows is added where an electron leaves, and subtracted where one arrives. A level that takes several electrons at once is the mean of its steps. These levels weren't converged in the cell's size or checked against measurements, and a d or f level can depend strongly on the functional from which G₀W₀ starts.", "host's_gap_eV": 1.77, "levels": {"(0/−1)": {"r²SCAN's_level_as_percent_of_HSE06's_gap": 29, "G₀W₀'s_level_above_its_valence_band_eV": 0.55, "as_percent_of_its_gap": 31, "steps": [{"from_charge": 0, "to_charge": -1, "G₀W₀'s_level_with_the_atoms_held_eV": 0.7, "r²SCAN's_relaxation_energy_eV": 0.15}]}, "(−1/−2)": {"r²SCAN's_level_as_percent_of_HSE06's_gap": 52, "G₀W₀'s_level_above_its_valence_band_eV": 0.89, "as_percent_of_its_gap": 51, "steps": [{"from_charge": -2, "to_charge": -1, "G₀W₀'s_level_with_the_atoms_held_eV": 0.75, "r²SCAN's_relaxation_energy_eV": 0.14}]}}}}, "HSE06": {"method": {"name": "HSE06 supercell at one k-point, with the atoms relaxed from where r²SCAN left them after a search in PBEsol, and corrected for its size", "program": "Our DFT code, after the semilocal runs in VASP 6.6.1, with our own scripts for the search, the relaxations and the size correction", "known_error": "As it's run here, against 33 measured levels of 4d and 5d metals on a site (21 in Si or Ge), this method was 0.12 eV off on average, or 10% of the gap (32% at worst), and mostly too high, where guessing mid-gap is 26% off. Any that it didn't find in the gap (6) count as at its edge. That passed our mark. The tests of the method as it's run here weren't blind: the calculation, and our rules for which values count, were refined after results on those cases had been seen, though nothing was fitted to them."}, "values": {"host_band_gap_eV": 1.67, "stable_charges": [0, -1, -2], "transition_levels": [{"charges": "0/-1", "above_valence_band_eV": 0.44, "below_conduction_band_eV": 1.23}, {"charges": "-1/-2", "above_valence_band_eV": 0.82, "below_conduction_band_eV": 0.85}], "capture_of_a_carrier": {"charge_before": -1, "captures": "electron", "zero_phonon_line_eV": 0.85, "relaxation_energy_eV": 0.18, "mean_phonon_energy_meV": 20, "huang_rhys_factor": 9.0, "classical_barrier_to_nonradiative_capture_eV": 0.62, "emission_peak_if_radiative_eV": 0.67, "emission_width_at_300_K_eV": 0.23}}}, "DD-RSH-CAM": {"method": {"name": "DD-RSH-CAM supercell at one k-point, with the atoms relaxed from where r²SCAN left them after a search in PBEsol, and corrected for its size", "program": "Our DFT code, after the semilocal runs in VASP 6.6.1, with our own scripts for the search, the relaxations and the size correction", "known_error": "As it's run here, against 31 measured levels of 4d and 5d metals on a site (21 in Si or Ge), this method was 0.17 eV off on average, or 13% of the gap (32% at worst), and mostly too high, where guessing mid-gap is 25% off. Any that it didn't find in the gap (6) count as at its edge. That passed our mark. It gave no value for 2 more. The tests of the method as it's run here weren't blind: the calculation, and our rules for which values count, were refined after results on those cases had been seen, though nothing was fitted to them."}, "values": {"host_band_gap_eV": 1.89, "stable_charges": [0, -1, -2], "transition_levels": [{"charges": "0/-1", "above_valence_band_eV": 0.48, "below_conduction_band_eV": 1.41}, {"charges": "-1/-2", "above_valence_band_eV": 0.85, "below_conduction_band_eV": 1.04}], "capture_of_a_carrier": {"charge_before": -1, "captures": "electron", "zero_phonon_line_eV": 1.04, "relaxation_energy_eV": 0.17, "mean_phonon_energy_meV": 20, "huang_rhys_factor": 8.2, "classical_barrier_to_nonradiative_capture_eV": 1.12, "emission_peak_if_radiative_eV": 0.87, "emission_width_at_300_K_eV": 0.23}}}}, "agreement": "The functionals r²SCAN, HSE06 and DD-RSH-CAM agree that this defect can turn negative (an acceptor level), and that it is stable at a charge of 0, −1 and −2. A level counts here however deep it is, and needn't dope the crystal. Of the levels that can be compared, (−1/−2) differs most: r²SCAN, HSE06 and DD-RSH-CAM put it 52%, 49% and 45% of the way up their gaps, and differ by 7% of the gap. These results aren't independent: the hybrids start from r²SCAN's structures and spins, or from each other's, and try no other charge, and r²SCAN takes HSE06's band edges.", "formation_energy_from_the_elements_in_mid_gap": {"about": "The guest comes from its element at 0 K, and any atom that it replaces returns to its own, so no compound limits their chemical potentials. The Fermi level is in the middle of HSE06's gap, and each method has its own lowest charge there. The elements have r²SCAN's structures and magnetic orders in each method, but for weak moments and moves worth under 0.05 eV, and any change that r²SCAN found in a larger supercell is added in each. Unless it's noted otherwise, the r²SCAN and rev-vdW-DF2 values are VASP's, shifted by our DFT code's difference from it on single points in r²SCAN. The HSE06 value comes from the same code and supercells as its levels, with no dispersion forces. The rev-vdW-DF2 value comes from single points in VASP on r²SCAN's structures and spins, at each charge within 0.5 eV of the lowest in r²SCAN. HSE06's and rev-vdW-DF2's formation energies haven't been checked against measurements. The charge in mid-gap is −1 in r²SCAN, −2 in HSE06, −1 in rev-vdW-DF2.", "r²SCAN": {"program": "VASP, shifted towards our DFT code", "charge": -1, "energy_eV": 2.55}, "HSE06": {"program": "our DFT code", "charge": -2, "energy_eV": 2.62, "by_charge_with_fermi_level_at_valence_band_top_eV": {"0": 3.02, "−1": 3.47, "−2": 4.29}}, "rev-vdW-DF2": {"program": "VASP, shifted towards our DFT code", "charge": -1, "energy_eV": 2.4}, "agreement": {"on_the_sign": "they agree", "spread_eV": 0.22, "spread_as_percent_of_the_mean_size": 9}}, "explaining_quantities": {"about": "These are for the first supercell, and the charges that came out stable, except those whose energy is only an estimate. Each functional relaxes from the last one's structure, and stops once it's predicted to gain under 8 meV more (16 in r²SCAN, after its first step), so distances may be a few hundredths of an Å off its own minimum, or still the last one's. One k-point can split bonds that should be equal, by as much as 6% for a soft centre in a narrow gap, and so a splitting of that size doesn't show a real distortion. A guest's move off its site may be false too. Orbitals are Kohn–Sham ones at the supercell's one k-point, which misses the band edges, and count from that functional's own valence-band top with no correction for the cell's charge, so they aren't transition levels. The nearest atoms needn't all be bonded.", "host_band_edges_on_r²SCAN's_structure_with_the_mean_potentials_aligned": {"r²SCAN": {"valence_band_top_eV": 0.0, "conduction_band_bottom_eV": 1.28}, "HSE06": {"valence_band_top_eV": -0.18, "conduction_band_bottom_eV": 1.49}}, "host_static_permittivity_in_r²SCAN_principal_values": [12.6, 12.6, 12.6], "r²SCAN": {"moments_and_shares": "within VASP's atomic spheres", "nearest_atoms_of_the_replaced_atom_Å": {"As": [2.45, 2.45, 2.45, 2.45]}, "by_charge": {"0": {"is_settled": false, "nearest_atoms_Å": {"As": [2.5, 2.5, 2.51, 2.51]}, "guest_off_its_site_Å": 0.02, "largest_move_of_a_host_atom_Å": 0.18, "the_cell's_moment_μB": 0, "highest_filled_orbital": {"eV": -0.16, "percent_on_the_guest": 21}, "lowest_empty_orbital": {"eV": 0.25, "percent_on_the_guest": 28}}, "-1": {"nearest_atoms_Å": {"As": [2.5, 2.5, 2.51, 2.51]}, "guest_off_its_site_Å": 0.02, "largest_move_of_a_host_atom_Å": 0.11, "the_cell's_moment_μB": 1, "moment_on_the_guest_μB": 0.18, "highest_filled_orbital": {"eV": 0.15, "percent_on_the_guest": 28}, "lowest_empty_orbital": {"eV": 0.43, "percent_on_the_guest": 30}}, "-2": {"nearest_atoms_Å": {"As": [2.49, 2.5, 2.5, 2.5]}, "guest_off_its_site_Å": 0.02, "largest_move_of_a_host_atom_Å": 0.07, "the_cell's_moment_μB": 0, "highest_filled_orbital": {"eV": 0.32, "percent_on_the_guest": 32}, "lowest_empty_orbital": {"eV": 2.05, "percent_on_the_guest": 1}}}}, "HSE06": {"moments_and_shares": "Hirshfeld's and Voronoi's, in our DFT code", "nearest_atoms_of_the_replaced_atom_Å": {"As": [2.45, 2.45, 2.45, 2.45]}, "by_charge": {"0": {"no_atom_moved_in_this_functional": true, "nearest_atoms_Å": {"As": [2.5, 2.5, 2.51, 2.51]}, "guest_off_its_site_Å": 0.02, "largest_move_of_a_host_atom_Å": 0.18, "the_cell's_moment_μB": 0, "highest_filled_orbital": {"eV": -0.21, "percent_on_the_guest": 13}, "lowest_empty_orbital": {"eV": 0.57, "percent_on_the_guest": 20}}, "-1": {"no_atom_moved_in_this_functional": true, "nearest_atoms_Å": {"As": [2.5, 2.5, 2.51, 2.51]}, "guest_off_its_site_Å": 0.02, "largest_move_of_a_host_atom_Å": 0.11, "the_cell's_moment_μB": 1, "moment_on_the_guest_μB": 0.23, "highest_filled_orbital": {"eV": 0.09, "percent_on_the_guest": 18}, "lowest_empty_orbital": {"eV": 0.75, "percent_on_the_guest": 22}}, "-2": {"no_atom_moved_in_this_functional": true, "nearest_atoms_Å": {"As": [2.49, 2.5, 2.5, 2.5]}, "guest_off_its_site_Å": 0.02, "largest_move_of_a_host_atom_Å": 0.07, "the_cell's_moment_μB": 0, "highest_filled_orbital": {"eV": 0.25, "percent_on_the_guest": 21}, "lowest_empty_orbital": {"eV": 2.4, "percent_on_the_guest": 1}}}}, "DD-RSH-CAM": {"moments_and_shares": "Hirshfeld's and Voronoi's, in our DFT code", "nearest_atoms_of_the_replaced_atom_Å": {"As": [2.45, 2.45, 2.45, 2.45]}, "by_charge": {"0": {"nearest_atoms_Å": {"As": [2.5, 2.5, 2.51, 2.51]}, "guest_off_its_site_Å": 0.02, "largest_move_of_a_host_atom_Å": 0.2, "the_cell's_moment_μB": 0, "highest_filled_orbital": {"eV": -0.21, "percent_on_the_guest": 12}, "lowest_empty_orbital": {"eV": 0.66, "percent_on_the_guest": 18}}, "-1": {"no_atom_moved_in_this_functional": true, "nearest_atoms_Å": {"As": [2.49, 2.49, 2.5, 2.51]}, "guest_off_its_site_Å": 0.02, "largest_move_of_a_host_atom_Å": 0.11, "the_cell's_moment_μB": 1, "moment_on_the_guest_μB": 0.22, "highest_filled_orbital": {"eV": 0.08, "percent_on_the_guest": 17}, "lowest_empty_orbital": {"eV": 0.81, "percent_on_the_guest": 20}}, "-2": {"nearest_atoms_Å": {"As": [2.5, 2.5, 2.5, 2.51]}, "guest_off_its_site_Å": 0.01, "largest_move_of_a_host_atom_Å": 0.07, "the_cell's_moment_μB": 0, "highest_filled_orbital": {"eV": 0.22, "percent_on_the_guest": 18}, "lowest_empty_orbital": {"eV": 2.44, "percent_on_the_guest": 1}}}}}, "structure": {"host": {"relaxed_in": "r²SCAN", "relaxed_by": "our DFT code", "cell": {"a": 5.671}, "sites": [["Ga", "3c", 0, 0.5, 0.5], ["Al", "1a", 0, 0, 0], ["As", "4e", 0.2498, 0.2498, 0.2498]], "starting_structure": "an ordered model of a disordered alloy, made by putting other elements into a structure from the Materials Project or the Crystallography Open Database and relaxing it with the learned potential PET-OMat"}, "defect_in_r²SCAN": {"supercell_vectors_Å": [[-5.671, -5.671, 5.671], [-5.671, 5.671, 5.671], [-5.671, 0.0, -11.342]], "the_16_nearest_atoms_from_the_guest_by_charge_Å": {"0, not settled": [["As", 1.51, -1.29, -1.51], ["As", -1.51, -1.29, 1.51], ["As", 1.51, 1.32, 1.52], ["As", -1.51, 1.32, -1.51], ["Ga", -2.82, -2.74, 0.0], ["Ga", 2.83, -2.74, 0.0], ["Ga", 0.0, -2.74, -2.83], ["Ga", 0.0, -2.74, 2.83], ["Ga", 2.81, 2.77, 0.01], ["Ga", -2.82, 2.77, -0.01], ["Ga", -0.01, 2.77, -2.82], ["Ga", 0.02, 2.77, 2.82], ["Ga", -2.93, -0.01, -2.93], ["Ga", 2.93, -0.01, 2.94], ["Ga", -2.96, 0.02, 2.92], ["Ga", 2.96, 0.01, -2.92]], "-1": [["As", 1.48, -1.37, -1.47], ["As", -1.48, -1.36, 1.49], ["As", -1.48, 1.39, -1.48], ["As", 1.48, 1.38, 1.49], ["Ga", -2.83, -2.79, 0.03], ["Ga", 0.03, -2.79, -2.83], ["Ga", 2.83, -2.79, -0.03], ["Ga", 2.82, 2.8, 0.03], ["Ga", -0.03, -2.79, 2.84], ["Ga", -0.03, 2.81, -2.82], ["Ga", -2.83, 2.81, -0.03], ["Ga", 0.02, 2.81, 2.83], ["Ga", -2.88, 0.03, -2.88], ["Ga", 2.9, -0.02, -2.87], ["Ga", 2.88, 0.02, 2.89], ["Ga", -2.9, -0.01, 2.88]], "-2": [["As", 1.44, -1.45, -1.42], ["As", -1.44, 1.45, -1.44], ["As", -1.43, -1.44, 1.45], ["As", 1.43, 1.44, 1.46], ["Ga", 2.83, -0.05, -2.81], ["Ga", -2.83, 0.05, -2.83], ["Ga", 2.82, 2.84, 0.06], ["Ga", -0.04, 2.84, -2.81], ["Ga", -2.84, -0.06, 2.83], ["Ga", -2.83, 2.84, -0.04], ["Ga", 2.82, 0.05, 2.85], ["Ga", 0.06, -2.85, -2.83], ["Ga", 0.04, 2.84, 2.84], ["Ga", -2.84, -2.84, 0.07], ["Ga", 2.84, -2.85, -0.04], ["Ga", -0.06, -2.85, 2.86]]}}}, "notes": {"on all the methods": ["Charges from +4 to −2 were calculated, in a supercell of 48 atoms whose images lie 9.8 Å apart. There, at one mean-value k-point, away from Γ, VASP relaxed 55 defect structures with PBEsol, and then, with r²SCAN, the best at each charge that the defect held. A relaxation stops, often at its first step in the second functional, once it is predicted to gain under 4 meV more in the first or 8 meV in the second (16 after its first step), and that gain is counted. One that runs out of steps may have up to 50 meV left. The size correction (after Kumagai and Oba) uses a static permittivity of 12.6. Of the structures in PBEsol, 32 began from random distortions, at charges of +1, 0, −1 and −2. Where PBEsol left other forms near the best there, the lowest few were relaxed in r²SCAN too. That stage found no clearly lower state that is counted.", "With r²SCAN, VASP also ran the states that are stable or nearly so in a larger supercell, of 96 atoms whose images lie 13.9 Å apart, but at a charge of 0, a filled level lies too near an empty one there to be sure that it holds its electrons. So they all keep the first cell's energies, of which that state's is less sure than usual.", "An electron that might trap itself beside it wasn't sought.", "Only the nearest neighbours are listed, so longer bonds may be left out.", "Every value leaves out spin–orbit coupling, which in r²SCAN narrows the host's gap by 0.10 eV (8%). It is strong in the 5d shell of Au, so any level or spin that involves that shell is less sure.", "The host was relaxed with its symmetry kept. On a coarser k-mesh that both codes took, VASP's gap with the supercell's PAW files differs from our DFT code's in HSE06 by −0.017 eV (−1.0%), and in DD-RSH-CAM by −0.084 eV (−4.5%). The conduction-band bottom is set by our DFT code's gap, so depths below it from VASP's cells would change by as much against VASP's own.", "DD-RSH-CAM's share of exact exchange comes from the electronic permittivity in r²SCAN, and wasn't made self-consistent. Fitted to the screening in the random-phase approximation on r²SCAN's bands, its inverse range is 1.20 Å⁻¹.", "The search can still miss a lower structure. In 91 settled defects of a random sample, twelve further random starting structures at each charge that they held lowered the least energy at some Fermi level by over 0.1 eV in 11, in r²SCAN's first supercell. The median of those falls was 0.4 eV (17% of the gap), and the largest 1.9 eV. Counting unstable charges too, 27 of 424 states fell by over 0.1 eV. This record's values include no such further random structures.", "These energies are the first supercell's alone, at one k-point. ", "To scale any error here, 0.1 eV is 6% of this crystal's gap in HSE06. The tests and other runs of ours that the methods' notes cite mostly used earlier builds of the programs."], "on r²SCAN": ["Aligned by the mean electrostatic potential, HSE06's valence-band top lies 0.18 eV below r²SCAN's, and its conduction-band bottom 0.21 eV above r²SCAN's, whose gap is 1.28 eV with the supercell's settings. Unless it is said below, a deep level stays put while those edges move, so its depth changes by that edge's shift.", "No positive state was found to be stable in the gap (though the crossing (+1/0) lies only 0.04 eV inside the valence band).", "At a charge of 0, it has 4 As at 2.51 Å, where Al had 4 As at 2.45 Å. At a charge of −1, with one unpaired electron, it has 4 As at 2.51 Å, where Al had 4 As at 2.45 Å. At a charge of −2, it has 4 As at 2.50 Å, where Al had 4 As at 2.45 Å.", "These energies put the crystal 3 meV per atom above its competing phases of other formulas, which is within the functional's error, so it is taken as level with them, which narrows the chemical potentials' range or fixes them.", "At a charge of −2 the defect can capture a hole from the valence-band top, which frees 0.87 eV. The atoms then move, by 2.9 amu^½ Å in mass-weighted distance, and give 0.14 eV to phonons, so the emission peaks at 0.73 eV. Of that relaxation, 0.02 eV is the correction for the cell's size, mostly for the ions' polarisation beyond it. The motion and its forces are only those within the cell. By the forces that set off that motion, the phonons' mean energy is 19 meV, and so the Huang–Rhys factor is 7.2. That makes the band 0.12 eV wide at half its height in the cold, and 0.20 eV at 300 K. The two states' parabolas cross 0.95 eV up, which is the classical barrier to capture without light. Any error in HSE06's gap passes into these energies. Stiff modes rule the phonons' mean energy, so the Huang–Rhys factor is a lower bound. This isn't the light of a transition within Au's own d or f shells, which wasn't calculated. In our tests of an earlier version of this method in GaN, emission peaks were 0.15 to 0.9 eV too low, or 4 to 26% of its gap. This capture's relaxation rests on one k-point in the first supercell, and has no usable check on more. ", "Where Au has a partly filled d or f shell, its levels are less sure, since r²SCAN misplaces such a shell. The spin isn't settled, since with two unpaired electrons the charge of 0 lies only about 0.02 eV higher than with none. No sure result came of the search for a distortion that traps a hole at a charge of 0, so a lower state at a charge of +1 may have been missed.", "These numbers aren't settled, and are only for information. With the Fermi level at the valence-band top, the formation energy came out at 3.00 eV at a charge of +3.", "With the Fermi level at the valence-band top, the formation energy is 4.17 eV at a charge of +4. By these runs that charge is never stable, and in a larger cell the defect may not keep it.", "With the Fermi level less than 0.13 eV below the conduction-band bottom its energy is below zero, so it would form until it had pushed the Fermi level back.", "At a charge of +2, where it isn't stable, the last carriers may be the band's own, which only so small a cell holds near the defect.", "The chemical potentials rest on energies at 0 K in r²SCAN, by our DFT code, of the elements, the host and any competing phases, each relaxed within its symmetry and searched for lower magnetic states in small cells. Those phases were picked from lists of known and predicted crystals by earlier calculations and learned potentials' estimates, so one may have been missed. Unmeasured cells that seem to be only the host with a little of the guest weren't counted.", "The potentials depend on a compound of which our lists have no measured structure. If it isn't really so stable, the defect would usually cost less."], "on HSE06": ["Our DFT code then relaxed the perfect cell and eight of the defect's structures in HSE06, on the same lattice. The perfect cell's atoms hardly moved. The valence-band top and the gap of 1.67 eV are HSE06's by our DFT code for the crystal's own cell, whose atoms were relaxed likewise, but on a k-mesh and with its symmetry kept. That hardly changed the gap.", "At each structure's end our DFT code searched for a lower electronic state, with the net spin free. The atoms were held in that search, so it can miss a state that is lower only once they have moved. For the states that count it found none more than 0.03 eV lower.", "As the Fermi level rises through the gap, the defect's charge goes from 0 to −1, then −2. (0/−1) lies 0.44 eV above the valence-band top and 1.23 eV below the conduction-band bottom. (−1/−2) lies 0.82 eV above the valence-band top and 0.85 eV below the conduction-band bottom. No positive state was found to be stable in the gap (though the crossing (+1/0) lies only 0.09 eV inside the valence band).", "Counting from the valence-band top, the study from r²SCAN's energies, in the same gap, has (0/−1) at 0.48 eV; (−1/−2) at 0.87 eV.", "At a charge of 0, it has 4 As at 2.51 Å, where Al had 4 As at 2.45 Å. At a charge of −1, with one unpaired electron and 65% of the atoms' spin on one Au and four As, it has 4 As at 2.51 Å, where Al had 4 As at 2.45 Å. At a charge of −2, it has 4 As at 2.50 Å, where Al had 4 As at 2.45 Å.", "The defect's own relaxation in HSE06 gained 0.01 eV at +4, 0.01 eV at +3, 0.00 eV at +2, 0.00 eV at +1, 0.00 eV at 0, 0.00 eV at −1 and 0.00 eV at −2.", "At a charge of −1 the defect can capture an electron from the conduction-band bottom, which frees 0.85 eV. The atoms then move, by 2.9 amu^½ Å in mass-weighted distance, and give 0.18 eV to phonons, so the emission peaks at 0.67 eV. Of that relaxation, 0.04 eV is the correction for the cell's size, mostly for the ions' polarisation beyond it. The motion and its forces are only those within the cell. By the forces that set off that motion, the phonons' mean energy is 20 meV, and so the Huang–Rhys factor is 9.0. That makes the band 0.14 eV wide at half its height in the cold, and 0.23 eV at 300 K. The two states' parabolas cross 0.62 eV up, which is the classical barrier to capture without light. Any error in HSE06's gap passes into these energies. Stiff modes rule the phonons' mean energy, so the Huang–Rhys factor is a lower bound. This isn't the light of a transition within Au's own d or f shells, which wasn't calculated. This hybrid's light, as it's calculated here, wasn't checked against measurement. This capture's relaxation rests on one k-point in the first supercell, and has no usable check on more. ", "Where Au has a partly filled d or f shell, its levels are less sure, since its starting structures and spins come from semilocal functionals, and a hybrid too can misplace such a shell. No sure result came of the search for a distortion that traps a hole at a charge of 0, so a lower state at a charge of +1 may have been missed."], "on DD-RSH-CAM": ["Our DFT code then relaxed the perfect cell and eight of the defect's structures in DD-RSH-CAM, on the same lattice. The perfect cell's atoms moved by up to 0.01 Å, which gained 0.01 eV, and the defect's structures were given the same moves beforehand. The valence-band top and the gap of 1.89 eV are DD-RSH-CAM's by our DFT code for the crystal's own cell, whose atoms were relaxed likewise, but on a k-mesh and with its symmetry kept. That widened the gap by 0.01 eV. DD-RSH-CAM's share of exact exchange falls from 100% at short range to 9% at long range, which is the inverse of the crystal's electronic permittivity, and is half way between at 0.4 Å.", "At each structure's end our DFT code searched for a lower electronic state, with the net spin free. The atoms were held in that search, so it can miss a state that is lower only once they have moved. For the states that count it found none more than 0.03 eV lower.", "As the Fermi level rises through the gap, the defect's charge goes from 0 to −1, then −2. (0/−1) lies 0.48 eV above the valence-band top and 1.41 eV below the conduction-band bottom. (−1/−2) lies 0.85 eV above the valence-band top and 1.04 eV below the conduction-band bottom. No positive state was found to be stable in the gap (though the crossing (+1/0) lies only 0.04 eV inside the valence band).", "Counting from the valence-band top, the study from r²SCAN's energies, in HSE06's gap of 1.7 eV, has (0/−1) at 0.48 eV; (−1/−2) at 0.87 eV. That puts (0/−1) 1.19 eV and (−1/−2) 0.81 eV below HSE06's conduction-band bottom.", "At a charge of 0, it has 4 As at 2.51 Å, where Al had 4 As at 2.45 Å. At a charge of −1, with one unpaired electron and 65% of the atoms' spin on one Au and four As, it has 4 As at 2.50 Å, where Al had 4 As at 2.45 Å. At a charge of −2, it has 4 As at 2.50 Å, where Al had 4 As at 2.45 Å.", "The defect's own relaxation in DD-RSH-CAM gained 0.01 eV at +4, 0.01 eV at +3, 0.01 eV at +2, 0.00 eV at +1, 0.00 eV at 0, 0.00 eV at −1 and 0.00 eV at −2.", "At a charge of −1 the defect can capture an electron from the conduction-band bottom, which frees 1.04 eV. The atoms then move, by 3.0 amu^½ Å in mass-weighted distance, and give 0.17 eV to phonons, so the emission peaks at 0.87 eV. Of that relaxation, 0.04 eV is the correction for the cell's size, mostly for the ions' polarisation beyond it. The motion and its forces are only those within the cell. By the forces that set off that motion, the phonons' mean energy is 20 meV, and so the Huang–Rhys factor is 8.2. That makes the band 0.14 eV wide at half its height in the cold, and 0.23 eV at 300 K. The two states' parabolas cross 1.1 eV up, which is the classical barrier to capture without light. Any error in DD-RSH-CAM's gap passes into these energies. Stiff modes rule the phonons' mean energy, so the Huang–Rhys factor is a lower bound. This isn't the light of a transition within Au's own d or f shells, which wasn't calculated. This hybrid's light, as it's calculated here, wasn't checked against measurement. This capture's relaxation rests on one k-point in the first supercell, and has no usable check on more. ", "Where Au has a partly filled d or f shell, its levels are less sure, since its starting structures and spins come from semilocal functionals, and a hybrid too can misplace such a shell. No sure result came of the search for a distortion that traps a hole at a charge of 0, so a lower state at a charge of +1 may have been missed."]}, "run_times": ["HSE06 single point, with a search for lower states, in our DFT code, 2 runs (48 atoms): 91 to 146 s each on 8 vCPUs (AMD EPYC, Intel Xeon).", "HSE06 relaxation, with a search for lower states, in our DFT code, 9 runs (48 atoms): 74 to 1,675 s each on 8 vCPUs (AMD EPYC, Intel Xeon).", "HSE06 band edges of the host in our DFT code, 2 runs (8 atoms): 8 to 12 s each on 16 vCPUs (AMD EPYC).", "HSE06 relaxation of the host's own cell in our DFT code (8 atoms): 14 s on 8 vCPUs (AMD EPYC).", "DD-RSH-CAM single point, with a search for lower states, in our DFT code, 2 runs (48 atoms): 108 to 524 s each on 8 vCPUs (AMD EPYC, Intel Xeon).", "DD-RSH-CAM relaxation, with a search for lower states, in our DFT code, 9 runs (48 atoms): 177 to 1,153 s each on 8 vCPUs (AMD EPYC, Intel Xeon).", "DD-RSH-CAM band edges of the host in our DFT code, 2 runs (8 atoms): 10 to 13 s each on 16 vCPUs (AMD EPYC).", "DD-RSH-CAM relaxation of the host's own cell in our DFT code (8 atoms): 29 s on 8 vCPUs (Intel Xeon).", "HSE06 single point of a reference in our DFT code, 2 runs (1 atoms): 9 s each on 8 vCPUs (AMD EPYC).", "r²SCAN single point, with a search for lower states, in our DFT code, 4 runs (48 atoms): 49 to 82 s each on 8 vCPUs (AMD EPYC, Intel Xeon).", "r²SCAN single point of a reference in our DFT code, 2 runs (1 atoms): 3 s each on 8 vCPUs (AMD EPYC).", "G₀W₀ of the host in our DFT code (8 atoms): 11 s on 16 vCPUs (AMD EPYC).", "G₀W₀ of a doped supercell in our DFT code, 2 runs (48 atoms): 56 to 122 s each on 16 vCPUs (AMD EPYC, Intel Xeon)."]}